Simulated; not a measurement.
{"reaction": "AsH2(OiPr) → AsH3 + Me2CO", "what": "β-Hydride elimination from OiPr in isopropoxyarsine, in the gas", "ligands": {"OiPr": "isopropoxo"}, "about": "Each species is calculated as one uncharged molecule in vacuum, in its lowest form found, whatever its form in a real solid, liquid or vapour. Molecules are chosen to fill series, and some have never been made.", "series": ["β-Hydride elimination from OiPr in MH2(OiPr), in the gas", "β-Hydride elimination from X in AsH2X, in the gas"], "method": {"program": "The DFT code, in Gaussian basis sets, with all electrons and scalar relativity (X2C).", "structures": "Shapes, conformers and spins were searched with the learned potential OrbMol-v2. The lowest few of each spin were then relaxed in PBE0-D3(BJ), which also gave the harmonic vibrations. That used x2c-TZVPPall on C and H, and the energies' basis on other atoms.", "energies": "Single points on those structures, each with a search for lower electronic states, in x2c-TZVPPall (quadruple zeta from K on) with added diffuse functions, and with no counterpoise correction. Open shells are unrestricted, and so is a singlet where that lowers it. Each species has the spin that is lowest in ωB97M-V, which is the main method. ωB97M(2) is a double hybrid.", "CCSD(T)": "On restricted Hartree–Fock orbitals, in x2c-TZVPPall, plus MP2's change on going to x2c-QZVPPall with added diffuse functions. Hf to Hg instead have cc-pwCVTZ-PP and cc-pwCVQZ-PP, with core potentials. The valence is correlated, with any shells just under it, and the rest is frozen. It isn't extrapolated to a complete basis.", "thermal_terms": "An ideal gas at 1 bar, of rigid rotors with PBE0-D3(BJ)'s unscaled harmonic vibrations. The entropy of modes under about 100 cm⁻¹ is damped by Grimme's formula. Only one conformer counts, so entropies and free energies of floppy molecules are rough. All the methods share these terms, and the spin–orbit shift.", "charges_and_bond_orders": "Intrinsic charges and spin populations come from the DFT code's own form of intrinsic atomic orbitals, and bond orders are Wiberg–Mayer indices in similar orbitals.", "spin_orbit_coupling": "Only degenerate radicals' first-order lowering is counted, from their PBE0 orbitals, or for a free atom from the DFT code's built-in PBE atom."}, "check_against_measurements": "This kind of step is unchecked, as the check had no such case. On 16 measured enthalpies of reductive elimination (of H2, CH4, SiH4 or a halogen, mostly from groups 13 and 14), ωB97M-V is off by a mean of 11 kJ/mol (3.7%), and passes the marks that were set beforehand.", "check_of_the_search": "Of 139 random reactions that were searched again, with 2.5 times the effort and other random starts, 0 of 263 species and 2 of 32 saddles came out over 4 kJ/mol lower. The largest fall in a barrier was 41 kJ/mol (13%). The reaction enthalpies moved by a mean of 0.1 kJ/mol (0.04%). That leaves out 1 whose repeat hadn't ended.", "products_less_reactants": {"enthalpy_at_298_K_kJ_per_mol": {"ωB97M-V": 22.8, "PBE0-D3(BJ)": 25.2, "r²SCAN-D4": 19.6, "ωB97M(2)": 25.5, "CCSD(T)": 23.3}, "agreement": "The 5 values agree on its sign. They span 6 kJ/mol, or 26% of ωB97M-V's.", "its_parts_kJ_per_mol": {"ωB97M-V electronic energy": 39.8, "spin–orbit shift": 0.0, "PBE0-D3(BJ) zero-point energy": -22.1, "heating to 298 K": 5.1}, "PBE0-D3(BJ)_entropy_at_298_K_J_per_mol_K": 160, "ωB97M-V_Gibbs_energy_at_1_bar_kJ_per_mol": {"298 K": -25, "500 K": -57, "700 K": -88}, "D3(BJ)_dispersion's_part_of_PBE0's_value_kJ_per_mol": 9.6}, "barrier": {"path": "One step, in the reactant's spin, in which a hydrogen moves from the ligand's β carbon to the centre, through a four-membered ring. No other mechanism was searched, and one may be faster.", "search": "It's the lowest found in 16 tries with the learned potential OrbMol-v2, refined in PBE0-D3(BJ). It was followed downhill to both sides in PBE0-D3(BJ) too.", "check_against_measurements": "This reaction counts as unchecked, as the check had too few cases like it. A check on 9 measured activation energies (of β-hydride elimination from alkyls of B, Al and Ga, and of the decay of SiH4, Si2H6 and GeH4) missed its marks, as only 5 gave a saddle in PBE0. With ωB97M-V added for such saddles, 9 of the same cases give one, and ωB97M-V is off by a mean of 10 kJ/mol (6.3%), and most on Si2H6, whose saddle lies under its products. Its changes between like molecules are 83% off, and too few are clear for a verdict.", "from_the_separate_reactants_to_the_saddle_without_tunnelling": {"enthalpy_at_298_K_kJ_per_mol": {"ωB97M-V": 268.2, "PBE0-D3(BJ)": 255.4, "r²SCAN-D4": 251.4, "ωB97M(2)": 273.5, "CCSD(T)": 274.1}, "agreement": "The 5 values agree on its sign. They span 23 kJ/mol, or 8% of ωB97M-V's.", "its_parts_kJ_per_mol": {"ωB97M-V electronic energy": 284.7, "spin–orbit shift": 0.0, "PBE0-D3(BJ) zero-point energy": -15.9, "heating to 298 K": -0.5}, "PBE0-D3(BJ)_entropy_at_298_K_J_per_mol_K": -5, "ωB97M-V_Gibbs_energy_at_1_bar_kJ_per_mol": {"298 K": 270, "500 K": 270, "700 K": 271}, "D3(BJ)_dispersion's_part_of_PBE0's_value_kJ_per_mol": -1.1}, "saddle_in_PBE0-D3(BJ)": {"imaginary_wavenumber_cm⁻¹": 1092, "breaking": [{"bond": "C–H", "length_Å": 1.32, "order": 0.47}, {"bond": "As–O", "length_Å": 2.137, "order": 0.23}], "forming": [{"bond": "As–H", "length_Å": 1.73, "order": 0.34}], "moving_hydrogen's_intrinsic_charge_e": 0.01, "centre's_intrinsic_charge_e": 0.55, "atoms_Å": "As 0.000 0.000 0.000; H 1.371 -0.387 0.533; H 0.170 1.366 0.798; C 2.161 1.018 -2.282; C 0.798 0.360 -2.207; C -0.107 0.681 -3.376; O 0.763 -0.896 -1.784; H 2.102 2.099 -2.422; H 2.750 0.791 -1.396; H 2.668 0.583 -3.149; H 0.211 1.120 -1.302; H 0.297 0.123 -4.227; H -0.129 1.743 -3.626; H -1.115 0.315 -3.188"}}, "rates": {"method": "Transition-state theory for this one path, with no tunnelling or recrossing. It's capped where the step or its reverse would outrun the collisions of hard spheres 5 Å across. It's the forward rate alone, in the high-pressure limit, so a small molecule at a reactor's pressure can be far slower, and a surface far faster. The rates aren't checked against measurements, and an error of 10 kJ/mol changes one 8-fold at 300 °C. The methods share their entropies, whose error can be tenfold too, and isn't in the spread.", "200 °C": {"log10_of_the_rate_per_s": {"ωB97M-V": -16.8, "PBE0-D3(BJ)": -15.4, "r²SCAN-D4": -15.0, "ωB97M(2)": -17.4, "CCSD(T)": -17.5}, "spread_across_methods_in_powers_of_ten": 2.5, "in_ωB97M-V": {"set_by": "the saddle", "ΔH_kJ_per_mol": 268, "log10_of_the_prefactor_of_exp(−ΔH/RT)_per_s": 12.8}}, "300 °C": {"log10_of_the_rate_per_s": {"ωB97M-V": -11.6, "PBE0-D3(BJ)": -10.4, "r²SCAN-D4": -10.1, "ωB97M(2)": -12.1, "CCSD(T)": -12.1}, "spread_across_methods_in_powers_of_ten": 2.1, "in_ωB97M-V": {"set_by": "the saddle", "ΔH_kJ_per_mol": 268, "log10_of_the_prefactor_of_exp(−ΔH/RT)_per_s": 12.8}}, "400 °C": {"log10_of_the_rate_per_s": {"ωB97M-V": -7.9, "PBE0-D3(BJ)": -6.9, "r²SCAN-D4": -6.6, "ωB97M(2)": -8.3, "CCSD(T)": -8.3}, "spread_across_methods_in_powers_of_ten": 1.8, "in_ωB97M-V": {"set_by": "the saddle", "ΔH_kJ_per_mol": 268, "log10_of_the_prefactor_of_exp(−ΔH/RT)_per_s": 12.9}}}, "species": [{"species": "AsH2(OiPr)", "name": "isopropoxyarsine", "formula": "C3H9AsO", "spin": "singlet", "starts_relaxed": {"by the learned potential": 32, "by DFT, until clearly higher": 2}, "in_PBE0-D3(BJ)": {"bonds_to_the_centre": [{"ligand": "H", "count": 2, "distances_Å": {"As–H": 1.534}, "bond_order": 0.95, "relaxed_force_constant_N_per_m": 261, "ligand's_intrinsic_charge_e": -0.06}, {"ligand": "OiPr", "count": 1, "distances_Å": {"As–O": 1.781}, "bond_order": 0.85, "relaxed_force_constant_N_per_m": 357, "ligand's_intrinsic_charge_e": -0.39}], "angles_degrees": {"H–As–H": [90], "H–As–O": [97, 99]}, "centre's_charge_e": {"intrinsic": 0.51, "Bader": 1.18}, "dipole_moment_D": 1.34, "highest_filled_level_eV": -7.74, "orbital_gap_eV": 7.24, "zero_point_energy_kJ_per_mol": 298.9, "entropy_at_298_K_J_per_mol_K": 359, "strongest_harmonic_infrared_bands_[cm⁻¹,km/mol]": [[991, 90], [1150, 92], [2114, 125], [2123, 145], [3132, 59]], "atoms_Å": "As 0.000 0.000 0.000; H 1.213 0.901 0.265; H -0.918 1.230 0.002; C 1.883 1.254 -2.672; C 0.397 0.969 -2.589; C -0.205 0.674 -3.945; O 0.148 -0.169 -1.766; H 2.071 2.136 -3.286; H 2.308 1.436 -1.683; H 2.400 0.403 -3.119; H -0.114 1.839 -2.151; H 0.271 -0.205 -4.383; H -0.061 1.518 -4.622; H -1.274 0.477 -3.856"}}, {"species": "AsH3", "name": "arsine", "formula": "H3As", "spin": "singlet", "starts_relaxed": {"by the learned potential": 16, "by DFT, until clearly higher": 3}, "in_PBE0-D3(BJ)": {"bonds_to_the_centre": [{"ligand": "H", "count": 3, "distances_Å": {"As–H": 1.518}, "bond_order": 1.0, "relaxed_force_constant_N_per_m": 284, "ligand's_intrinsic_charge_e": -0.01}], "angles_degrees": {"H–As–H": [92]}, "centre's_charge_e": {"intrinsic": 0.03, "Bader": 0.8}, "dipole_moment_D": 0.23, "highest_filled_level_eV": -7.91, "orbital_gap_eV": 7.56, "zero_point_energy_kJ_per_mol": 57.3, "entropy_at_298_K_J_per_mol_K": 223, "strongest_harmonic_infrared_bands_[cm⁻¹,km/mol]": [[924, 24], [1016, 21], [2198, 75], [2213, 201]], "atoms_Å": "As 0.000 0.000 0.000; H -1.062 0.108 -1.080; H -0.704 1.030 0.864; H 0.853 1.067 -0.663"}}, {"species": "Me2CO", "name": "acetone", "formula": "C3H6O", "smiles": "CC(C)=O", "spin": "singlet"}], "run_times": ["search over shapes, conformers and spins, with the learned potential OrbMol-v2, 3 runs (4 to 14 atoms): 14 to 72 s each on 4 vCPUs (AMD EPYC, Intel Xeon).", "PBE0-D3(BJ) relaxations and vibrations, in the DFT code, 3 runs (4 to 14 atoms): 15 to 145 s each on 4 vCPUs (AMD EPYC).", "single points in four functionals, with PBE0's charges and bond orders, in the DFT code, 4 runs (4 to 14 atoms): 10 to 126 s each on 4 vCPUs (AMD EPYC).", "CCSD(T) in a triple-zeta basis, and MP2 in a quadruple-zeta one, in the DFT code, 2 runs (14 atoms): 51 to 84 s each on 16 vCPUs (AMD EPYC).", "CCSD(T) in a triple-zeta basis, and MP2 in a quadruple-zeta one, in the DFT code (4 atoms): 5 s on 4 vCPUs (AMD EPYC).", "CCSD(T) in a triple-zeta basis, and MP2 in a quadruple-zeta one, in the DFT code (10 atoms): 11 s on 8 vCPUs (AMD EPYC).", "search for the saddle point, with the learned potential OrbMol-v2 (14 atoms): 203 s on 4 vCPUs (AMD EPYC).", "PBE0-D3(BJ) saddle search and vibrations, in the DFT code (14 atoms): 311 s on 4 vCPUs (AMD EPYC)."]}